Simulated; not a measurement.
{"formula": "Cs4SrCl6", "space_group": "R-3c", "property": "orbital make-up of the electronic states", "method": {"name": "r²SCAN+rVV10, with Löwdin's projections of the states", "program": "our DFT code", "known_error": "In our tests on 61 crystals, our DFT code and VASP agreed within 0.05 eV on a centre and 1 point on a share nine times in ten, but another choice of orbitals often changes a share by 10 to 60% of itself, and typically moves a centre by 0.1 eV, or by 0.3 for an early metal's d and 0.7 for a metal's p."}, "notes": ["Our DFT code projects the states on free atoms' orbitals, made orthogonal by Löwdin's method, and our own script averages over energy, so counts and shares are approximate.", "A shell's centre is the mean energy of the middle 80% of its filled states, over all its element's atoms, and its marks are the means around their 10% and 90% points. Its count includes its share of the bonds, so a formally empty shell has one too.", "Energies are from the valence-band top, and states are counted down to −17 eV. A shell may have gaps between its marks, so its centre is a mean and needn't be a level. Weight in a distant band can pull a mark far out, and the centre too.", "The shares of the highest filled and the lowest empty state are means over any states that are degenerate with them. Those within 0.3 eV can differ, since a flatter band nearby can outweigh that state.", "The empty d shell of Sr is projected on for the shares, and not for the counts.", "The empty d shell of Cs isn't projected on, so the other atoms' shares take in part of that weight.", "The d shell of Sr is wide enough to take in part of the neighbours' states, so its weight in the filled states can be too high.", "These states are calculated without spin–orbit coupling, which would split Cs 5p.", "The remaining notes are on the crystal's structure and ground state.", "The gap of a halide in r²SCAN+rVV10 is typically 25 to 35% too narrow, by our tests."], "caution": "Some of these results are doubtful; see the notes after them.", "structure": {"cell": {"a": 13.064, "c": 16.629}, "sites": [["Cs", "6a", 0, 0, 0.25], ["Cs", "18e", 0.3703, 0, 0.25], ["Sr", "6b", 0, 0, 0], ["Cl", "36f", 0.0262, 0.1906, 0.3994]], "relaxed_in": "r²SCAN+rVV10", "starting_structure": "a calculated one from the Alexandria database"}, "values": {"filled_shells": {"Cs 5p": {"electrons_per_atom": 6.0, "centre_eV": -5.82, "lower_mark_eV": -6.0, "upper_mark_eV": -5.7}, "Cl 3p": {"electrons_per_atom": 5.8, "centre_eV": -0.53, "lower_mark_eV": -1.0, "upper_mark_eV": -0.1}}, "shares_within_0.3_eV_of_the_valence_band_top_percent": {"Cl 3p": 97, "the rest": 3}, "shares_within_0.3_eV_of_the_conduction_band_bottom_percent": {"Cl 3p": 2, "Sr 4d": 1, "the rest": 97}, "shares_of_the_highest_filled_state_percent": {"Cl 3p": 98, "the rest": 2}, "shares_of_the_lowest_empty_state_percent": {"Sr 4d": 1, "the rest": 99}}, "ground_state": {"method": "r²SCAN+rVV10", "program": "our DFT code", "energy_above_hull_meV_per_atom": 15, "magnetic_order": "none"}, "notes_on_the_results": {"notes": ["The highest energy at which Cs 5p holds most of the states is −5.68 eV, and the next band begins 4.25 eV above that.", "The rest of the states lies in shells that aren't named, such as most elements' outer s, or in no orbital, as between the atoms. At the conduction-band bottom it is so large that the named shells are a poor description. Most metals' empty p shells aren't projected on, so their neighbours' counts and shares take in part of that weight."]}, "run_times": {"this_property": ["Our DFT code, r²SCAN+rVV10 single point with density of states, 2 runs (22 atoms, 3×3×3 k-mesh, 6×6×6 k-mesh for the density of states): 45 to 73 s each on 16 vCPUs (Intel Xeon).", "Of these, the runs added for the analysis of the shells (methods run: r²SCAN+rVV10) used 12 vCPU-minutes.", "Of these, the runs added for the analysis of the band edges (methods run: r²SCAN+rVV10) used 19 vCPU-minutes.", "A calculation may also rest on runs that weren't added for it."]}}